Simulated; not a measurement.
{"formula": "C12H12CuN12", "space_group": "C2/c", "property": "Bader charges", "method": {"name": "r²SCAN+rVV10, with Bader's analysis of the density", "program": "our DFT code", "known_error": "In our tests on over 100 crystals, our DFT code's and VASP's mean charges of an element differed by 0.01 e in the median, and by about 0.3 e at most, in perchlorates, where our DFT code's match a calculation with all the electrons."}, "notes": ["Sites are numbered by element in the order of the structure's list, and are given only where an element's atoms differ by 0.05 e or more.", "A Bader charge is not an oxidation state: in a salt it's usually smaller, and in an alloy it also counts how the atoms share the space.", "Our own script averages the atoms' charges, and gives any maximum of the density on a bond between two like atoms of a non-metal or metalloid to those atoms.", "The remaining notes are on the crystal's structure and ground state.", "r²SCAN makes azides too stable beside N₂. So an azide can seem stable though the real one would release energy by giving off N₂.", "Without a U, the gap in r²SCAN+rVV10 of a compound with moments on an open d shell can be several times too narrow.", "r²SCAN+rVV10 can choose the wrong magnetic order, or give one to a crystal that really has none."], "caution": "The crystal's structure or ground state is in some doubt; see the notes after the results.", "structure": {"cell": {"a": 23.596, "b": 3.89, "c": 15.502, "beta": 94.4}, "sites": [["Cu", "4e", 0, 0.5036, 0.25], ["C", "8f", 0.0893, -0.1532, 0.6543], ["C", "8f", 0.1245, 0.3586, 0.2737], ["C", "8f", 0.1786, 0.1329, 0.6103], ["C", "8f", 0.1982, 0.1183, 0.966], ["C", "8f", 0.2148, 0.0735, 0.0535], ["C", "8f", 0.2333, 0.2935, 0.9129], ["N", "8f", 0.0248, 0.3194, 0.8633], ["N", "8f", 0.0453, 0.4776, 0.9237], ["N", "8f", 0.066, 0.6214, 0.9834], ["N", "8f", 0.0754, 0.3359, 0.2224], ["N", "8f", 0.1443, -0.0735, 0.6656], ["N", "8f", 0.1676, 0.2026, 0.2415], ["H", "8f", 0.0613, -0.0711, 0.5998], ["H", "8f", 0.128, 0.4914, 0.3349], ["H", "8f", 0.1489, 0.2931, 0.5709], ["H", "8f", 0.158, 0.0117, 0.9398], ["H", "8f", 0.2054, 0.2934, 0.6542], ["H", "8f", 0.2209, 0.3252, 0.8446]], "relaxed_in": "r²SCAN+rVV10", "starting_structure": "a measured one from the Crystallography Open Database"}, "values": {"mean_charges_e": {"Cu": 1.08, "C": 0.4, "N": -0.6, "H": 0.11}, "charges_of_unlike_sites_e": {"C1": 1.08, "C2": 1.07, "C3": 0.33, "C4": -0.04, "C5": -0.01, "C6": -0.04, "N1": -0.33, "N2": -0.22, "N3": -0.12, "N4": -1.3, "N5": -0.89, "N6": -0.74, "H1": 0.21, "H2": 0.13, "H3": 0.11, "H4": 0.06, "H5": 0.09, "H6": 0.07}, "mean_basin_volumes_Å3": {"Cu": 12.3, "C": 9.1, "N": 13.8, "H": 5.6}}, "ground_state": {"method": "r²SCAN+rVV10", "program": "our DFT code", "energy_above_hull_meV_per_atom": 306, "magnetic_order": "antiferromagnetic"}, "notes_on_the_results": {"notes": ["The remaining notes are on the crystal's structure and ground state.", "The crystal's relaxation moved far from the starting structure.", "Its cell's b ends 10% shorter than in the measured structure from which it began. The calculation leaves out thermal and zero-point expansion."]}, "run_times": {"this_property": ["Our DFT code, r²SCAN+rVV10 single point with Bader charges (148 atoms, 40 k-points, spin-polarised): 6.3 min on 16 vCPUs (AMD EPYC)."]}}